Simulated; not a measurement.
{"formula": "C4H8BF4LiO", "space_group": "P2_1/c", "property": "orbital make-up of the electronic states", "method": {"name": "r²SCAN+rVV10, with Löwdin's projections of the states", "program": "our DFT code", "known_error": "In our tests on 61 crystals, our DFT code and VASP agreed within 0.05 eV on a centre and 1 point on a share nine times in ten, but another choice of orbitals often changes a share by 10 to 60% of itself, and typically moves a centre by 0.1 eV, or by 0.3 for an early metal's d and 0.7 for a metal's p."}, "notes": ["Our DFT code projects the states on free atoms' orbitals, made orthogonal by Löwdin's method, and our own script averages over energy, so counts and shares are approximate.", "A shell's centre is the mean energy of the middle 80% of its filled states, over all its element's atoms, and its marks are the means around their 10% and 90% points. Its count includes its share of the bonds, so a formally empty shell has one too.", "What a shell has below the lowest energy that is counted, as in the 2s bands of N, O and F, is left out, so its count can be short.", "Energies are from the valence-band top, and states are counted down to −12 eV. A shell may have gaps between its marks, so its centre is a mean and needn't be a level. Weight in a distant band can pull a mark far out, and the centre too.", "The shares of the highest filled and the lowest empty state are means over any states that are degenerate with them. Those within 0.3 eV can differ, since a flatter band nearby can outweigh that state.", "The remaining notes are on the crystal's structure and ground state.", "The gap in r²SCAN+rVV10 is typically 20 to 30% too narrow, by our tests."], "caution": "Some of these results are doubtful; see the notes after them.", "values": {"filled_shells": {"H 1s": {"electrons_per_atom": 0.7, "centre_eV": -4.36, "lower_mark_eV": -8.9, "upper_mark_eV": -1.2}, "B 2p": {"electrons_per_atom": 0.8, "centre_eV": -6.99, "lower_mark_eV": -7.3, "upper_mark_eV": -5.8}, "C 2p": {"electrons_per_atom": 2.9, "centre_eV": -3.93, "lower_mark_eV": -7.8, "upper_mark_eV": -1.8}, "O 2p": {"electrons_per_atom": 4.4, "centre_eV": -3.16, "lower_mark_eV": -7.3, "upper_mark_eV": -0.1}, "F 2p": {"electrons_per_atom": 5.6, "centre_eV": -4.7, "lower_mark_eV": -7.6, "upper_mark_eV": -3.0}}, "shares_within_0.3_eV_of_the_valence_band_top_percent": {"O 2p": 64, "H 1s": 20, "C 2p": 14, "the rest": 2}, "shares_within_0.3_eV_of_the_conduction_band_bottom_percent": {"H 1s": 19, "C 2p": 12, "F 2p": 1, "B 2p": 1, "the rest": 68}, "shares_of_the_highest_filled_state_percent": {"O 2p": 63, "H 1s": 20, "C 2p": 15, "F 2p": 1, "the rest": 2}, "shares_of_the_lowest_empty_state_percent": {"H 1s": 19, "C 2p": 11, "the rest": 70}}, "structure": {"cell": {"a": 8.359, "b": 8.976, "c": 9.635, "beta": 110.21}, "sites": [["Li", "4e", 0.0401, 0.1616, 0.3565], ["H", "4e", 0.1587, 0.0329, 0.8827], ["H", "4e", 0.3812, 0.0679, 0.9296], ["H", "4e", 0.2412, 0.1532, 0.663], ["H", "4e", 0.1884, 0.4887, 0.6425], ["H", "4e", 0.4267, 0.1274, 0.6142], ["H", "4e", 0.3744, 0.5809, 0.641], ["H", "4e", 0.409, 0.1588, 0.3241], ["H", "4e", 0.4539, 0.6442, 0.2798], ["B", "4e", 0.1515, 0.6779, 0.9299], ["C", "4e", 0.2706, 0.0818, 0.965], ["C", "4e", 0.3325, 0.2082, 0.6218], ["C", "4e", 0.3075, 0.0255, 0.121], ["C", "4e", 0.4131, 0.1539, 0.2124], ["O", "4e", 0.2377, 0.2385, 0.9734], ["F", "4e", 0.0364, 0.7152, 0.3411], ["F", "4e", 0.0966, 0.5368, 0.866], ["F", "4e", 0.1387, 0.6803, 0.0718], ["F", "4e", 0.3142, 0.707, 0.9362]], "relaxed_in": "r²SCAN+rVV10", "starting_structure": "one from the Crystallography Open Database, whose cell is measured, but whose atoms' places may be assumed or poorly refined"}, "ground_state": {"method": "r²SCAN+rVV10", "program": "our DFT code", "energy_above_hull_meV_per_atom": 101, "magnetic_order": "none"}, "notes_on_the_results": {"notes": ["The rest of the states lies in shells that aren't named, such as most elements' outer s, or in no orbital, as between the atoms. At the conduction-band bottom it is so large that the named shells are a poor description. Most metals' empty p shells aren't projected on, so their neighbours' counts and shares take in part of that weight.", "The remaining notes are on the crystal's structure and ground state.", "The crystal's relaxation moved far from the starting structure.", "Its volume ends 9% smaller and its cell's a ends 7% shorter than in the measured structure from which it began. The calculation leaves out thermal and zero-point expansion."]}, "run_times": {"this_property": ["Our DFT code, r²SCAN+rVV10 single point with density of states (76 atoms, 36 k-points, 294-point k-mesh for the density of states): 2.5 min on 16 vCPUs (AMD EPYC)."]}}